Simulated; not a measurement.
{"formula": "Ag3RuF8", "space_group": "C222", "property": "plasma frequency and Fermi velocity", "method": {"name": "r²SCAN", "program": "The DFT code and BoltzTraP2 26.3.1", "known_error": "In our tests on 28 metals, its plasma frequencies missed the measured ones by 13% in the median and were mostly too high, most of all in the magnets Fe and FeSn, at 1.7 and 2.6 times the measured."}, "notes": ["BoltzTraP2 interpolated the bands from 230 irreducible k-points. The sums over the Fermi surface are at 300 K, without spin–orbit coupling. The plasma frequency is Drude's, unscreened. All electrons are taken to have one mean free path λ, which isn't calculated. Correlations that make electrons heavier are left out.", "These are the figures of the magnetic order that is given, and can change much with that order.", "The remaining notes are on the crystal's structure and ground state.", "Without a U, r²SCAN can turn an insulating oxide or halide with moments into a metal.", "r²SCAN can give a metal moments that are too large, or that the real one lacks, and can choose the wrong order."], "caution": "Some of these results are doubtful; see the notes after them.", "structure": {"cell": {"a": 5.62, "b": 10.863, "c": 7.105}, "sites": [["Ag", "2a", 0, 0, 0], ["Ag", "4k", 0.25, 0.25, 0.7648], ["Ru", "2d", 0, 0, 0.5], ["F", "4g", 0, 0.1938, 0], ["F", "4h", 0, 0.1752, 0.5], ["F", "8l", 0.2317, 0.0069, 0.6939]], "relaxed_in": "r²SCAN", "starting_structure": "a calculated one from the Alexandria database"}, "values": {"plasma_frequency_eV": 0.45, "rms_fermi_velocity_1e5_m_per_s": 1.28, "resistivity_times_mean_free_path_1e-16_ohm_m2": 361, "lowest_plasma_frequency_eV": 0.04, "highest_plasma_frequency_eV": 0.75, "resistivity_times_mean_free_path_along_best_axis_1e-16_ohm_m2": 136, "resistivity_times_mean_free_path_along_worst_axis_1e-16_ohm_m2": null}, "ground_state": {"method": "r²SCAN", "program": "dft", "energy_above_hull_meV_per_atom": 80, "magnetic_order": "antiferromagnetic"}, "notes_on_the_results": {"notes": ["The plasma frequency is 0.75 eV along c, 0.20 along a and 0.04 along b, with a root mean square of 0.45. On their own k-mesh, these sums have 0.085 states per eV and atom at the Fermi level.", "The resistivity times λ is 136 × 10⁻¹⁶ Ω m² along c, 1100 along a and 16000 along b, with a harmonic mean of 361. A product of over 999 isn't given as a value, since it is only rough, and the k-mesh's noise can make it far too low.", "A plasma frequency under 0.2 eV may be mostly the k-mesh's noise.", "In this method it has few carriers, whose number rests on a slight overlap of the bands, so these figures are only rough.", "The remaining notes are on the crystal's structure and ground state.", "The ground state leaves out spin–orbit coupling, which is strong on Ru, and can change or remove the moments, and with them the order and any gap."]}, "run_times": {"this_property": ["r²SCAN single point with band energies, 5 runs (24 atoms, 240 k-points, spin-polarised): from 63 s (bands at 42 k-points) to 3.5 min (bands at 320 k-points) on 16 vCPUs (AMD EPYC), summing to 12 min.", "BoltzTraP2, band interpolation and Boltzmann transport, 3 runs (24 atoms, 12 bands): from 4 s (42 irreducible k-points) to 5 s (230 irreducible k-points) on 4 vCPUs (AMD EPYC), summing to 14 s.", "Together these used 3.2 vCPU-hours."]}}